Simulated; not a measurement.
{"formula": "CsYHgSe3", "space_group": "Cmcm", "property": "relaxed structure and ground state", "method": {"name": "r²SCAN0", "program": "dft", "in_general": "The crystal is relaxed with density functional theory in a plane-wave PAW code, using r²SCAN0, a hybrid of r²SCAN with a quarter of exact exchange, with spin. DFT starts from a learned potential's guess (PET-MAD or PET-OMat) where that lies near the starting structure, and from the starting structure too where the guess goes far. A few collinear magnetic orders are tried wherever a moment survives, and the relaxation keeps the starting symmetry unless such an order lowers it. All this is at 0 K, for perfectly ordered crystals, without zero-point energy, spin–orbit coupling, a Hubbard U or long-range dispersion forces. Here r²SCAN relaxes each crystal first and searches its magnetic orders. r²SCAN0 then relaxes it again on a coarser k-mesh, and its energy is corrected to the usual mesh by the change that r²SCAN shows between the two. In HSE06, where we tested it, that leaves an error of about 2 meV per atom in an insulator, and up to 20 in a metal. Where both functionals give a crystal no moments and a gap of over 0.15 eV, and r²SCAN shows that the coarser mesh displaces its structure, that is corrected in the same way."}, "structure": {"cell": {"a": 4.263, "b": 16.101, "c": 11.096}, "sites": [["Cs", "4c", 0, 0.2571, 0.25], ["Y", "4a", 0, 0, 0], ["Hg", "4c", 0, 0.5468, 0.25], ["Se", "4c", 0, 0.9414, 0.25], ["Se", "8f", 0, 0.381, 0.5423]], "relaxed_in": "r²SCAN0", "starting_structure": "a measured one from the Crystallography Open Database", "before_relaxation": {"space_group": "Cmcm", "cell": {"a": 4.223, "b": 15.839, "c": 10.997}, "sites": [["Cs", "4c", 0, 0.2563, 0.25], ["Y", "4a", 0, 0, 0], ["Hg", "4c", 0, 0.5472, 0.25], ["Se", "4c", 0, 0.9399, 0.25], ["Se", "8f", 0, 0.3784, 0.5416]]}}, "values": {"volume_Å3_per_atom": 31.73, "density_g_per_cm3": 5.75, "formation_energy_eV_per_atom": -1.559, "band_gap_eV": 3.27, "least_direct_gap_eV": 3.27, "magnetic_order": "none"}, "measured": ["Measured at 153 K: a = 4.223 Å, b = 15.839 Å and c = 10.997 Å (Mitchell et al., Inorganic Chemistry, 2003; COD 4313795). The relaxed volume is 3.5% larger. In the measured cell, the relaxed fractional coordinates put every atom within 0.05 Å of its measured place."], "notes_on_the_results": {"notes": ["Relaxed CsYHgSe₃: space group Cmcm, 12 atoms in the primitive cell, 31.73 Å³ per atom, 5.75 g/cm³", "Neighbours: Cs has 8 Se (2 at 3.65, 2 at 3.81 and 4 at 3.85 Å). Y has 6 Se (4 at 2.90 and 2 at 2.93 Å) [YSe₆ octahedron, angles 86 to 94°]. Hg has 4 Se (2 at 2.58 and 2 at 2.72 Å) [HgSe₄ tetrahedron, angles 103 to 126°]. Se1 has 2 Hg at 2.72 Å, 2 Y at 2.93 Å and 2 Cs at 3.65 Å. Se2 has 1 Hg at 2.58 Å, 2 Y at 2.90 Å and 3 Cs (1 at 3.81 and 2 at 3.85 Å). The shortest Y–Hg distance is 3.58 Å.", "Formation energy: −1.559 eV per atom, from bcc Cs (space group Im-3m), hcp Y (space group P6_3/mmc, antiferromagnetic in the lowest state that our search found in r²SCAN0, unlike the real metal), bcc Hg (space group Im-3m; r²SCAN0 puts this form 18 meV per atom lower than α-Hg) and trigonal Se (space group P3_121).", "Magnetism: no moments.", "r²SCAN had relaxed the crystal to 31.94 Å³ per atom.", "Band gap (r²SCAN0): 3.27 eV, direct, at Γ. On this structure r²SCAN's gap is 1.91 eV, and direct."]}, "run_times": {"this_calculation": ["r²SCAN single point, 4 runs (12 atoms): from 8 s (20 k-points) to 16 s (120 k-points) on 4 vCPUs (AMD EPYC), summing to 50 s.", "r²SCAN relaxation (12 atoms, 24 k-points, 5 steps): 13 s on 4 vCPUs (AMD EPYC).", "r²SCAN0 relaxation (12 atoms, 20 k-points, 4 steps): 46 s on 16 vCPUs (AMD EPYC).", "r²SCAN single point with band energies (12 atoms, 24 k-points, bands at 49 k-points): 9 s on 16 vCPUs (AMD EPYC).", "r²SCAN single point with band energies (12 atoms, 24 k-points, bands at 4 k-points): 7 s on 4 vCPUs (AMD EPYC).", "r²SCAN0 single point (12 atoms, 24 k-points): 82 s on 16 vCPUs (Intel Xeon).", "Together these used 41 vCPU-minutes."]}}